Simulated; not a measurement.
{"material": "amorphous SiO₂/largely crystalline HfO₂ with an oxide layer of Lu", "family": "dipole layers between amorphous silica and largely crystalline hafnia", "design": {"dopant": "Lu", "codopant": null, "share": 50}, "added_cations_1e14_per_cm2": {"Lu": 7.26}, "method": "Learned potentials made this structure. NEP89 quenched the two films, and PET-MAD relaxed them, and then, with every mass set to 25 u, melted the middle of the stack at 5000 K, held it at 3200 K for 4.5 ps, cooled it to 1400 K in 9 ps and then to 100 K, and relaxed it. r²SCAN at 500 eV (PAW, Γ point, dipole correction) then relaxed it for up to 12 steps, towards 0.12 eV/Å. Atoms tagged 0 stayed where the potentials put them, and those tagged 2 moved as one body. The undoped stacks' and crystalline oxides' values were calculated beforehand in the DFT code, with the same PAW files. A threshold shift is the vacuum step of a blank, which is the same stack with a layer of HfO₂, less this stack's.", "check_against_measurements": "This method missed its check: for six elements, differences between mean shifts were 0.32 V off, where 0.25 was allowed and predicting no change gives 0.44. That supports a large change's direction, and not its size. The other quantities are unchecked. No measured shift was compared for Lu.", "limits": "There is no silicon channel, gate metal or fixed charge, and the layer was put at the interface by hand. The potentials have no explicit long-range electrostatics. PET-MAD's energies favour large dipoles more than r²SCAN's do, so it probably exaggerates differences between layers. The slab's free faces can set its gap. The melt's height is fixed by an assumed volume for each oxide, which the added thickness mostly repeats.", "note": "This is one small glass. Its step scatters from glass to glass by 0.6 to 1.2 V, depending on the layer, so only the mean of many is a prediction. A state's shares are as the DFT code divides it among the atoms, and another division would give other shares.", "zero_of_the_shifts": "The blank only adds HfO₂ to HfO₂, which should shift nothing, yet its vacuum step lies 0.26 ± 0.05 V from that of the stack with no layer, for an unknown cause. So the zero of these shifts is unsure by about that much, and those from the blank were mostly more negative than the measured ones. This layer's mean shift is negative from the blank and positive from the stack with no layer, so the calculation doesn't show which way it moves a threshold.", "threshold_shift_of_all_cells_V": {"mean": -0.252, "standard_error": 0.076, "cells": 128, "mean_from_the_stack_with_no_layer": 0.013}, "r2SCAN": {"vacuum_step_hafnia_less_silica_eV": -0.689, "slab_gap_eV": 4.331, "highest_filled_state_shares": {"O": 0.95, "Si": 0.0, "Hf": 0.05, "Lu": 0.0}, "lowest_empty_state_shares": {"O": 0.48, "Si": 0.02, "Hf": 0.46, "Lu": 0.04}, "threshold_shift_V": -1.172, "largest_force_left_eV_per_angstrom": 0.089, "dopants": {"Lu": {"effective_coordination_number": 5.74, "oxygen_bond_angstrom": 2.232, "share_of_its_oxygens_on_Si": 0.55, "share_of_its_oxygens_on_Hf": 0.48}}, "Si_O_Si_bridges": 38, "oxygens_on_one_Si": 20, "O_O_bonds": 0}, "structure_from_the_learned_potentials": {"cell_angstrom": [10.5, 10.5, 29.0], "elements": "O O O O Si O Si O O O O O Si O O Si Si Si O Si Si O O O Si O Si O O Si O O O Si O O O O O Si Si O O Si O O O O O Si Si O O O O O O Si Si O Si O O O Si Si O O Si O O Si O Hf Hf O O O O O O O O O O O O Hf O O Hf Hf O O O Hf Hf O O Hf O Hf Hf O Hf Hf Hf Hf O O Hf O Hf O O O O O O O O O O Hf O O O O Hf Hf Hf Hf O O O O Hf O Hf O O Hf O O O Lu Lu Lu O O Lu O Lu O O O Lu O O Lu O O O Lu", "tags": "01001111001000010100011011110001001000001110110010001011111100011010110121211222221112211222122211121112112111222212111121112122211212222221211111111111111111111111", "positions_angstrom": [[7.958, 3.794, 7.646], [6.179, 8.634, 10.063], [5.118, 6.359, 5.346], [9.864, 5.05, 6.095], [2.87, 9.763, 9.508], [0.857, 2.816, 9.854], [3.948, 4.867, 10.608], [8.934, 10.463, 12.602], [9.252, 0.925, 7.797], [0.346, 1.408, 5.664], [6.41, 10.058, 12.261], [6.62, 9.999, 7.66], [1.799, 3.466, 8.608], [5.679, 4.941, 7.435], [5.818, 0.955, 5.487], [3.02, 7.531, 11.696], [1.825, 1.175, 6.342], [6.024, 8.538, 11.678], [1.164, 7.209, 6.553], [4.845, 2.131, 6.038], [5.746, 4.946, 5.802], [6.573, 3.762, 9.687], [7.23, 2.066, 12.378], [1.703, 10.051, 6.347], [1.001, 1.332, 10.53], [4.541, 8.004, 12.118], [6.616, 6.106, 15.222], [7.438, 4.978, 11.675], [5.318, 7.782, 7.675], [0.31, 5.913, 7.127], [3.46, 8.271, 6.001], [4.474, 4.049, 11.889], [8.858, 8.914, 8.826], [5.643, 9.071, 8.609], [2.53, 8.884, 10.852], [2.117, 8.838, 8.426], [7.311, 4.863, 5.337], [4.976, 3.59, 5.286], [1.847, 2.175, 7.63], [2.095, 8.552, 6.828], [9.062, 7.36, 9.368], [7.585, 5.429, 14.148], [7.898, 0.551, 10.181], [9.296, 1.217, 6.168], [0.752, 2.875, 14.966], [3.175, 3.979, 9.407], [4.357, 10.012, 8.927], [9.771, 6.56, 8.152], [7.179, 7.707, 12.429], [6.4, 3.652, 8.119], [5.002, 7.804, 6.075], [8.697, 2.614, 5.592], [9.797, 7.463, 10.826], [8.28, 0.032, 5.618], [10.431, 0.143, 10.0], [6.433, 2.921, 15.219], [5.246, 5.808, 10.146], [9.031, 0.009, 9.131], [7.642, 0.655, 11.806], [2.937, 6.125, 10.921], [6.719, 10.214, 6.022], [3.318, 1.574, 5.764], [5.481, 2.404, 7.548], [8.994, 0.028, 15.399], [8.54, 0.156, 16.963], [8.514, 4.124, 6.149], [2.387, 0.736, 9.902], [6.064, 8.851, 5.398], [6.779, 5.302, 10.249], [5.138, 5.513, 14.796], [1.253, 4.799, 7.859], [0.13, 4.363, 15.252], [6.227, 2.577, 21.891], [8.446, 9.675, 19.73], [7.691, 2.575, 23.283], [2.838, 4.251, 18.605], [3.454, 1.567, 17.706], [0.974, 6.078, 21.894], [0.974, 9.582, 21.89], [0.976, 2.581, 21.9], [8.949, 9.591, 21.693], [3.738, 7.831, 23.65], [5.061, 4.532, 20.092], [8.608, 1.749, 17.412], [1.533, 0.644, 16.104], [6.544, 4.323, 23.713], [3.701, 9.592, 21.694], [7.534, 3.656, 16.918], [4.81, 0.708, 20.059], [3.736, 4.329, 23.66], [5.114, 7.826, 22.184], [7.696, 6.074, 23.282], [6.933, 5.616, 16.747], [1.299, 7.83, 23.703], [8.952, 2.578, 21.701], [5.108, 0.828, 22.183], [4.904, 1.959, 16.137], [1.893, 9.565, 19.195], [9.606, 8.059, 13.652], [10.358, 0.831, 22.185], [7.478, 7.768, 19.174], [3.574, 5.579, 16.02], [2.835, 9.542, 15.827], [6.549, 7.826, 23.709], [3.825, 5.977, 19.501], [3.793, 9.62, 19.468], [7.696, 9.579, 23.28], [1.895, 2.443, 16.812], [7.664, 0.95, 19.728], [10.155, 0.741, 20.108], [2.446, 6.078, 23.28], [6.223, 9.577, 21.894], [2.445, 2.579, 23.288], [8.984, 4.33, 23.657], [4.139, 9.154, 17.495], [1.292, 0.828, 23.712], [0.011, 5.417, 14.033], [8.046, 4.212, 18.863], [4.711, 7.836, 19.928], [9.519, 9.728, 17.973], [8.983, 0.827, 23.658], [9.91, 7.927, 20.096], [5.876, 2.697, 17.757], [8.645, 6.11, 19.552], [6.541, 0.828, 23.709], [4.494, 6.299, 17.589], [3.734, 0.831, 23.656], [1.295, 4.332, 23.714], [10.361, 7.83, 22.181], [9.143, 2.314, 19.477], [0.656, 8.255, 18.458], [10.36, 4.327, 22.189], [3.053, 7.353, 15.288], [8.951, 6.08, 21.697], [8.988, 7.832, 23.65], [3.703, 6.075, 21.697], [2.445, 9.582, 23.278], [3.701, 2.583, 21.702], [5.108, 4.324, 22.188], [10.234, 4.465, 20.088], [6.225, 6.074, 21.898], [0.879, 4.887, 18.498], [9.964, 6.34, 18.087], [1.765, 7.466, 12.691], [0.893, 1.075, 12.118], [8.873, 6.269, 12.635], [6.058, 8.052, 17.489], [4.413, 2.652, 19.331], [1.355, 5.002, 16.287], [1.411, 9.564, 14.087], [6.248, 3.791, 13.093], [0.48, 2.884, 18.15], [0.925, 7.39, 14.669], [3.526, 3.407, 15.807], [6.675, 7.741, 15.366], [9.294, 4.162, 16.089], [0.263, 0.853, 14.284], [7.721, 6.425, 9.545], [7.099, 9.951, 17.214], [7.836, 9.146, 14.064], [1.912, 6.65, 19.042], [4.298, 0.276, 15.238], [1.112, 8.413, 16.564], [0.356, 9.132, 12.021]]}, "structure_after_r2SCAN": {"cell_angstrom": [10.5, 10.5, 29.0], "elements": "O O O O Si O Si O O O O O Si O O Si Si Si O Si Si O O O Si O Si O O Si O O O Si O O O O O Si Si O O Si O O O O O Si Si O O O O O O Si Si O Si O O O Si Si O O Si O O Si O Hf Hf O O O O O O O O O O O O Hf O O Hf Hf O O O Hf Hf O O Hf O Hf Hf O Hf Hf Hf Hf O O Hf O Hf O O O O O O O O O O Hf O O O O Hf Hf Hf Hf O O O O Hf O Hf O O Hf O O O Lu Lu Lu O O Lu O Lu O O O Lu O O Lu O O O Lu", "tags": "01001111001000010100011011110001001000001110110010001011111100011010110121211222221112211222122211121112112111222212111121112122211212222221211111111111111111111111", "positions_angstrom": [[7.958, 3.794, 7.646], [6.172, 8.646, 10.058], [5.118, 6.359, 5.346], [9.864, 5.05, 6.095], [2.856, 9.789, 9.498], [0.821, 2.845, 9.818], [3.884, 4.941, 10.568], [8.857, 10.564, 12.523], [9.252, 0.925, 7.797], [0.346, 1.408, 5.664], [6.301, 10.202, 12.176], [6.62, 9.999, 7.66], [1.799, 3.466, 8.608], [5.679, 4.941, 7.435], [5.818, 0.955, 5.487], [2.939, 7.595, 11.69], [1.825, 1.175, 6.342], [5.938, 8.654, 11.661], [1.164, 7.209, 6.553], [4.845, 2.131, 6.038], [5.746, 4.946, 5.802], [6.539, 3.796, 9.681], [7.193, 2.175, 12.291], [1.703, 10.051, 6.347], [0.973, 1.364, 10.486], [4.465, 8.083, 12.085], [6.305, 6.344, 15.119], [7.34, 5.076, 11.626], [5.318, 7.782, 7.675], [0.31, 5.913, 7.127], [3.46, 8.271, 6.001], [4.385, 4.127, 11.851], [8.858, 8.914, 8.826], [5.643, 9.071, 8.609], [2.455, 8.947, 10.845], [2.117, 8.838, 8.426], [7.311, 4.863, 5.337], [4.976, 3.59, 5.286], [1.847, 2.175, 7.63], [2.095, 8.552, 6.828], [9.031, 7.359, 9.352], [7.273, 5.609, 14.076], [7.853, 0.599, 10.112], [9.296, 1.217, 6.168], [0.482, 3.09, 14.912], [3.156, 4.002, 9.39], [4.357, 10.012, 8.927], [9.771, 6.56, 8.152], [7.089, 7.863, 12.428], [6.4, 3.652, 8.119], [5.002, 7.804, 6.075], [8.697, 2.614, 5.592], [9.718, 7.476, 10.824], [8.28, 0.032, 5.618], [10.407, 0.157, 9.987], [6.175, 3.089, 15.127], [5.177, 5.851, 10.063], [9.009, 0.011, 9.121], [7.572, 0.75, 11.73], [2.876, 6.201, 10.883], [6.719, 10.214, 6.022], [3.318, 1.574, 5.764], [5.481, 2.404, 7.548], [8.804, 0.357, 15.255], [8.256, 0.516, 16.784], [8.514, 4.124, 6.149], [2.359, 0.769, 9.855], [6.064, 8.851, 5.398], [6.71, 5.359, 10.188], [4.819, 5.735, 14.807], [1.253, 4.799, 7.859], [-0.145, 4.576, 15.136], [5.863, 3.013, 21.744], [8.127, 10.043, 19.592], [7.328, 3.011, 23.137], [2.582, 4.716, 18.226], [3.168, 1.806, 17.675], [0.61, 6.514, 21.748], [0.61, 10.018, 21.744], [0.613, 3.017, 21.754], [8.586, 10.027, 21.546], [3.374, 8.267, 23.503], [4.68, 4.965, 19.958], [8.327, 2.094, 17.261], [1.258, 0.854, 16.022], [6.18, 4.759, 23.566], [3.337, 10.028, 21.548], [7.234, 3.963, 16.792], [4.508, 1.141, 19.94], [3.372, 4.765, 23.514], [4.75, 8.262, 22.038], [7.333, 6.51, 23.136], [6.682, 5.916, 16.65], [0.935, 8.266, 23.556], [8.588, 3.014, 21.555], [4.744, 1.264, 22.036], [4.616, 2.186, 16.052], [1.573, 9.935, 19.033], [9.476, 8.192, 13.643], [9.994, 1.267, 22.039], [7.157, 8.166, 19.005], [3.309, 5.781, 16.088], [2.562, 9.751, 15.691], [6.186, 8.262, 23.562], [3.496, 6.45, 19.368], [3.472, 10.08, 19.296], [7.333, 10.015, 23.133], [1.608, 2.638, 16.748], [7.342, 1.309, 19.535], [9.832, 1.136, 19.958], [2.082, 6.514, 23.133], [5.86, 10.013, 21.748], [2.081, 3.015, 23.142], [8.62, 4.766, 23.51], [3.879, 9.501, 17.375], [0.929, 1.264, 23.565], [-0.238, 5.524, 13.844], [7.757, 4.547, 18.731], [4.35, 8.285, 19.815], [9.183, 10.08, 17.822], [8.62, 1.263, 23.511], [9.571, 8.319, 19.944], [5.554, 3.074, 17.641], [8.333, 6.487, 19.391], [6.177, 1.264, 23.562], [4.297, 6.697, 17.529], [3.371, 1.267, 23.51], [0.932, 4.768, 23.568], [9.998, 8.266, 22.034], [8.811, 2.686, 19.333], [0.328, 8.633, 18.313], [9.996, 4.763, 22.042], [2.832, 7.574, 15.338], [8.587, 6.516, 21.55], [8.625, 8.268, 23.504], [3.34, 6.511, 21.55], [2.082, 10.018, 23.132], [3.338, 3.019, 21.556], [4.745, 4.76, 22.041], [9.939, 4.936, 19.927], [5.861, 6.51, 21.751], [0.549, 5.277, 18.289], [9.63, 6.718, 17.909], [1.697, 7.537, 12.697], [0.85, 1.173, 12.066], [8.708, 6.404, 12.592], [5.767, 8.41, 17.312], [4.098, 3.074, 19.2], [1.03, 5.396, 16.076], [1.246, 9.723, 13.987], [6.146, 3.871, 13.023], [0.215, 3.241, 18.054], [0.754, 7.449, 14.65], [3.212, 3.6, 15.734], [6.389, 7.982, 15.21], [9.033, 4.469, 16.002], [0.093, 1.058, 14.161], [7.666, 6.455, 9.463], [6.783, 10.336, 16.871], [7.733, 9.312, 14.048], [1.562, 7.009, 18.909], [3.959, 0.559, 15.111], [0.799, 8.665, 16.435], [0.281, 9.218, 12.015]]}, "run_times": ["melt and quench of 2 cells with the learned potential PET-MAD, 64 runs (164 atoms): 2,737 to 4,659 s each on 4 vCPUs (AMD EPYC, Intel Xeon).", "r²SCAN relaxation, 128 runs (164 atoms): 130 to 1,307 s each on 16 vCPUs (AMD EPYC, Intel Xeon).", "HSE06 single point, 4 runs (164 atoms): 473 to 563 s each on 16 vCPUs (AMD EPYC)."]}